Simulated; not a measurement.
{"formula": "La6WO12", "space_group": "R-3", "property": "vacancy", "of": {"defect": "La vacancy", "charge": 0}, "method": {"name": "r²SCAN supercell, relaxed in a fixed cell", "program": "dft", "known_error": "In 25 pure metals the vacancy's energy was 0.3 eV from the measured one on average and up to 1.1 eV off, and five vacancies other than O's in compounds with a gap were 0.2 to 1.1 eV too low; no alloy or metallic compound was checked, and of magnetic compounds only two oxides, whose O vacancies were 0.3 and 0.9 eV too high."}, "notes": ["Those differ slightly, which adds to the error of any difference between the runs, and can by itself fail a check.", "It is in a supercell of 76 atoms that repeats every 10.3 Å.", "In the compound the chemical potential of La is at most its element's, and wherever it is lower, the vacancy costs less by as much.", "Only the neutral defect was calculated, though in a crystal with a gap a charged one may cost less.", "The values leave out spin–orbit coupling.", "The remaining notes are on the crystal's structure and ground state.", "In a wide-gap oxide of Ti, V, Nb, Ta, Mo or W, the gap in r²SCAN is typically 0 to 15% below the measured edge of absorption, by our tests."], "caution": "Some of these results are doubtful; see the notes after them.", "values": {"formation_energy_with_its_atom_put_in_its_element_eV": 12.2, "the_same_with_no_atom_moved_eV": 15.01, "element_as": "double hcp La (space group P6_3/mmc)", "change_of_net_moment_muB": 1.0}, "structure": {"cell": {"a": 10.305, "c": 9.935}, "sites": [["La", "18f", 0.0477, 0.7916, 0.6487], ["W", "3a", 0, 0, 0], ["O", "18f", 0.0372, 0.8095, 0.4045], ["O", "18f", 0.04, 0.8649, 0.8937]], "relaxed_in": "r²SCAN", "starting_structure": "a calculated one from the Alexandria database"}, "ground_state": {"method": "r²SCAN", "program": "dft", "energy_above_hull_meV_per_atom": 0, "magnetic_order": "none"}, "notes_on_the_results": {"notes": ["Relaxing moves the nearest atoms: 7 O by between 0.64 Å inwards and 0.37 Å outwards. That counts only the distance from the site, and the whole move is up to 1.04 Å. The distances that shorten by 0.4 Å or more, to under 3.6 Å, are 1 O–O from 2.89 to 1.32 Å, 2 O–O from 3.98 to 3.33 Å, 1 O–O from 3.78 to 3.34 Å, 1 O–O from 3.92 to 3.50 Å and 1 O–O from 4.03 to 3.59 Å.", "The crystal's gap in r²SCAN is 3.59 eV, and the vacancy leaves 1.0 empty states in it, about 1.1 eV above the valence band. Further empty levels lie down to about 0.1 eV under the conduction band, and its filled levels lie up to about 0.2 eV above the valence band.", "Many real oxides, nitrides and halides trap a hole on one or two anions beside a cation's vacancy, and a functional without exact exchange tends to spread it. So such a vacancy's empty levels may lie much deeper in the gap, and nothing here shows that it is a shallow acceptor.", "A learned potential (PET-OMat) gave DFT its first guess. It also pushed the atoms around this vacancy to look for other minima, and the lowest that it reached in that way led DFT to a higher form. Eight further starting structures for DFT had a new bond between two of the vacancy's anions, or one anion moved into the empty site. One of the first kind gave the lowest form. Also relaxed: the same site from a pushed guess, 0.05 eV higher (its largest move is O's 0.86 Å and its shortest new contact is O–O at 1.33 Å); the same site from a starting structure with an anion in the empty site, 0.26 eV higher (its largest move is O's 1.73 Å, its shortest new contact is O–O at 1.32 Å and its highest filled level lies about 0.3 eV above the valence band); the same site from a starting structure with bonded anions, 0.35 eV higher (its largest move is O's 1.27 Å and its shortest new contact is O–O at 1.33 Å); the same site from a starting structure with an anion in the empty site, 0.82 eV higher; the same site from a starting structure with an anion in the empty site, 0.88 eV higher; the same site from the undistorted crystal, 1.41 eV higher; the same site from a starting structure with bonded anions, 1.94 eV higher."]}, "run_times": {"this_property": ["The learned potential PET-OMat, relaxations of a supercell with a vacancy (75 atoms, 1 defect position): 65 s on 16 vCPUs (AMD EPYC).", "r²SCAN relaxation in a fixed cell, 21 runs (2×2×2 k-mesh): from 42 s (76 atoms, 6 steps) to 5.0 min (75 atoms, spin-polarised, 8 steps) on 16 vCPUs, summing to 53 min.", "r²SCAN single point, 24 runs (75 atoms, spin-polarised): from 42 s (2×2×2 k-mesh) to 2.7 min (16 k-points) on 16 vCPUs, summing to 38 min.", "r²SCAN single point, 2 runs (19 atoms): 7 s (32 k-points) and 8 s (4×4×4 k-mesh) on 4 vCPUs (AMD EPYC 9R45).", "r²SCAN single point (75 atoms, 2×2×2 k-mesh, spin-polarised): 4.5 min on 16 vCPUs (Intel Xeon).", "Together these used 26 vCPU-hours.", "Its runs, timed or not, include those on the perfect crystal, but not any shared ones behind its element's energy."]}}